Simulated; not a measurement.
{"formula": "Sc3GaO6", "space_group": "Cmc2_1", "property": "band gap", "method": {"name": "HSE06, without phonons or spin–orbit coupling, but for the values that name the coupling", "program": "dft"}, "notes": ["Coordinates of k are in the reciprocal axes of the conventional cell."], "caution": "The crystal's structure or ground state is in some doubt; see the notes after the results.", "structure": {"cell": {"a": 8.285, "b": 10.42, "c": 5.117}, "sites": [["Sc", "4a", 0, 0.0995, 0], ["Sc", "8b", 0.1929, 0.3967, 0.0573], ["Ga", "4a", 0, 0.3038, 0.5798], ["O", "4a", 0, 0.2844, 0.227], ["O", "4a", 0, 0.4625, 0.7453], ["O", "8b", 0.1617, 0.0236, 0.2779], ["O", "8b", 0.1639, 0.2288, 0.7737]], "relaxed_in": "r²SCAN", "starting_structure": "a calculated one from the Alexandria database"}, "values": {"band_gap_eV": 5.84, "gap_type": "indirect", "valence_top_at": "zone-boundary point k = (0, 1, 0)", "conduction_bottom_at": "Γ", "least_direct_gap_eV": 5.95, "least_direct_gap_at": "zone-boundary point k = (0, 1, 0)", "band_gap_with_spin_orbit_eV": 5.84}, "ground_state": {"method": "r²SCAN", "program": "dft", "energy_above_hull_meV_per_atom": 61, "band_gap_eV": 4.56, "magnetic_order": "none"}, "notes_on_the_results": {"notes": ["Spin–orbit coupling doesn't change the gap in r²SCAN on this structure, and so is taken not to change HSE06's.", "The remaining notes are on the crystal's structure and ground state.", "Another structure of this formula, one from Alexandria in space group R-3, lies 50 meV per atom below the crystal."], "on_the_method": {"known_error": "In our tests on crystals other than halides to which it gave 4 to 6 eV, HSE06 missed 14 measured band gaps by 0.4 eV on average, nearly always too narrow, and 28 edges of absorption by as much, either way."}}, "run_times": {"this_property": ["HSE06 single point with band energies (20 atoms, 36 k-points, bands at 7 k-points): 46 s on 16 vCPUs (AMD EPYC).", "r²SCAN+SOC single point with band energies (20 atoms, 48 k-points, with a search for the band edges over many further k-points): 57 s on 16 vCPUs (AMD EPYC).", "Together these used 27 vCPU-minutes.", "Of these, the runs added for a study of the band edges with spin–orbit coupling (methods run: r²SCAN+SOC) used 15 vCPU-minutes.", "A calculation may also rest on runs that weren't added for it."]}}